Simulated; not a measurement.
{"formula": "Gd2CI", "space_group": "P6_3/mmc", "property": "optical response and colour of a metal", "method": {"name": "r²SCAN", "program": "dft", "known_error": "In our tests on 21 metals, its reflectance near 633 nm missed the measured one by 4 percentage points in the median, but by 19 to 28 in copper, TiN and AuAl₂, and in an earlier test by 38 in VN."}, "notes": ["The spectrum is that of independent particles, without local fields or spin–orbit coupling. The free electrons' damping isn't calculated, but taken as 0.1 eV. The transitions between bands are smeared by 0.1 eV, and their lifetimes, which would smooth peaks and dips, are left out.", "A reflectance is a flat surface's at normal incidence, and the colour is that of its mirror reflection in daylight. They and ε are means over polarisations. The film is free-standing and has that mean ε, and the sunlight is AM1.5G. The sphere is far smaller than the wavelength, and a value for a range is a mean over photon energy. The dip is the lowest clear local minimum from 390 to 750 nm, and its place is only rough.", "These are the figures of the magnetic order that is given, and can change much with that order. The plasma energy and colour can be far off if the moments are false. r²SCAN misplaces the f levels of Gd, so the transitions from or to them are unreliable.", "The lowest plasmon is taken as the first energy at which ε₁ rises through zero with an ε₂ under 2, or under 5 if that zero is sharp. The strongest peak of energy loss can lie far higher. Over 8 eV ε₁ often grazes zero, so the plasmon can be many eV wide, and another zero could have counted. Its energy hasn't been tested against measurement.", "The remaining notes are on the crystal's structure and ground state.", "r²SCAN can choose the wrong magnetic order in a metal."], "structure": {"cell": {"a": 3.822, "c": 14.917}, "sites": [["Gd", "4f", "1/3", "2/3", 0.5848], ["C", "2a", 0, 0, 0], ["I", "2c", "1/3", "2/3", 0.25]], "relaxed_in": "r²SCAN", "starting_structure": "a calculated one from the Materials Project"}, "values": {"unscreened_plasma_energy_of_free_electrons_eV": 2.2, "least_unscreened_plasma_energy_over_polarisations_eV": 1.3, "polarisation_of_plasmon_and_onset": "across c", "lowest_plasmon_eV": 15.28, "interband_onset_eV": null, "reflectance_percent": {"450 nm": 32, "550 nm": 24, "633 nm": 24, "650 nm": 24}, "permittivity_at_633_nm": {"ε1": 6.1, "ε2": 4.5}, "dip_in_reflectance": {"wavelength_nm": 670, "reflectance_percent": 24}, "interband_ε2": {"0.5 eV": 11, "0.75 eV": 12, "1 eV": 12, "1.25 eV": 12, "1.5 eV": 6.1, "2 eV": 4.5, "3 eV": 8.3, "5 eV": 6.1}, "colour_CIELAB": {"L*": 57, "a*": 3, "b*": -9, "C*": 10}, "sunlight_absorbed_by_an_opaque_piece_percent": 67, "daylight_through_a_10_nm_film_percent": 60, "width_of_hyperbolic_range_eV": 0.0, "absorption_of_a_small_sphere_in_water_um2_per_um3": {"400 to 700 nm": 10, "700 to 1350 nm": 9.6}, "mean_interband_ε2_from_800_to_2500_nm": 11}, "ground_state": {"method": "r²SCAN", "program": "dft", "energy_above_hull_meV_per_atom": 0, "magnetic_order": "ferromagnetic"}, "notes_on_the_results": {"notes": ["The free electrons' plasma energy is 2.20 eV (2.5 across c and 1.3 along c). The plasmon is given for light polarised across c, where the crystal conducts best. That polarisation's ε₁ first rises through zero at 0.62 eV, but with an ε₂ of 14 that is too damped to count as a plasmon. The lowest zero that is sharp, or has little loss, is the plasmon at 15.28 eV.", "Up to 8 eV, the mean ε₂ of the transitions between bands has local peaks of 13 at 1.1 eV, 9.0 at 3.5 eV and 8.3 at 6.9 eV. For light polarised across c, the ε₂ of the transitions between bands is already over 1 at 0.3 eV, the lowest energy that is looked at, so no onset is given. A clear window, in which it stays under 1 just above the plasmon, is looked for only where the plasmon lies under 5 eV.", "At 633 nm, depending on the polarisation, it reflects 21% across c and 30% along c, a contrast of 8 points by the unrounded values.", "Between 0.5 and 5 eV, a small sphere of it in water absorbs with its most prominent peak at 1.48 eV, where its cross-section for each volume is 14 μm² per μm³ and ε is −0.14 + 7.1i for the polarisation that absorbs most. By 5 eV that cross-section has risen further, to 34. The sphere's plasmon needs ε₁ near −3.5 and a small ε₂.", "From 6.99 eV to 7.48 eV, ε₁ is negative for one polarisation and positive for another, and that is the widest of several such stretches. But to count as hyperbolic it has to be larger in size than ε₂ in both, and no such range is 0.05 eV wide. Within that stretch it comes nearest at 7.08 eV, where ε is −0.50 + 7.3i across c and 2.0 + 7.8i along c."]}, "run_times": {"this_property": ["r²SCAN single point with independent-particle optics (8 atoms, 676 k-points, 102 empty bands, spin-polarised): 85 min on 4 vCPUs (AMD EPYC)."]}}